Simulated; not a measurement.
{"formula": "Na3FeS3", "space_group": "P2_1/c", "property": "lattice thermal conductivity", "of": {"temperature_K": 300}, "method": {"name": "the phonons' Boltzmann equation with three-phonon, four-phonon and isotope scattering but none by spins, and wave-like tunnelling between branches, on forces from r²SCAN", "program": "The DFT code, phono3py 4.13 and FourPhonon 1.3, with our own scripts for the force constants", "known_error": "In our test of r²SCAN near 300 K on 7 crystals with such strongly damped phonons, it was typically a factor of 1.4 from the measured value, and mostly too low. None of those was a metal or a magnet, or held hydrogen."}, "notes": ["The crystal is taken as perfectly ordered, and any mixing of its elements on one kind of site, as in a solid solution, would usually lower the conductivity, and greatly if their masses differ widely.", "The conductivity is a mean over directions, for the perfect lattice as it is at 0 K, whether or not that survives to this temperature.", "The force constants were fitted to the forces in 70 randomly displaced supercells, with Born charges found by perturbation theory with PBEsol+U, on the crystal as relaxed in that, with a U of 3.5 eV on Fe.", "The forces are those of the antiferromagnetic state that was calculated, at 0 K. Heat that the spins carry is left out, and so is their scattering of phonons. That scattering would lower the lattice's part, above all where the spins are disordered. In our test at 300 K, MnF₂, MnO and MnTe, and NiO and Fe₂O₃ with a U, came out at 0.7 to 1.4 times their measured conductivities, but Cr₂O₃ at 3.4 times.", "The strongest bonds set the cubic forces' share, which says little of a loosely held atom.", "The carriers' medians are weighted by the heat that each mode carries, and that of the free path needn't be the product of the other two. These medians follow whichever modes still carry the heat, so more scattering can raise them.", "Branches are counted from the lowest at each wavevector.", "The phonons' mesh has 189 wavevectors, and a listed mode's share of the heat is that of all its equivalent wavevectors together. The modes nearest Γ also stand for the longer waves that the mesh misses, so their shares, and those of the lowest frequencies, depend on the mesh. The four-phonon rates are sampled at random, so the lifetime and share of a mode that is scattered mostly that way can be far off.", "Tunnelling between branches is in the conductivity, and is left out of the shares of the heat and of the medians.", "An element's sites are numbered in the order in which the structure lists them.", "The heat capacity and the diffusivity too are the vibrations' alone.", "Wavevectors q are in the reciprocal axes of the conventional cell.", "The remaining notes are on the crystal's structure and ground state.", "r²SCAN can choose the wrong magnetic order, or give one to a crystal that really has none."], "caution": "Some of these results are doubtful; see the notes after them.", "values": {"conductivity_W_per_m_K": 0.89, "conductivity_by_axis_W_per_m_K": {"a": 0.87, "b": 0.91, "c": 0.83}, "principal_conductivities_W_per_m_K": [0.82, 0.91, 0.94], "isotopically_pure_conductivity_W_per_m_K": 0.89, "conductivity_in_100_nm_grains_W_per_m_K": 0.8, "conductivity_by_axis_within_one_100_nm_grain_W_per_m_K": {"a": 0.78, "b": 0.8, "c": 0.76}, "frequency_below_which_heat_is_carried_in_100_nm_grains_cm-1": {"50%": 42, "90%": 136}, "percent_of_heat_by_the_lowest_three_branches_in_100_nm_grains": 68, "lattice_thermal_diffusivity_mm2_per_s": 0.5, "isochoric_heat_capacity_MJ_per_m3_K": 1.76, "heat_carriers": {"median_free_path_nm": 10, "median_speed_km_per_s": 2.2, "median_lifetime_ps": 4.2, "percent_of_heat_capacity_that_carries_half_the_heat": 0.56}, "frequency_below_which_heat_is_carried_cm-1": {"50%": 39, "90%": 123}, "percent_of_heat_by_frequency_cm-1": {"0 to 20": 6, "20 to 40": 48, "40 to 60": 24, "60 to 80": 7, "80 to 100": 3, "100 to 120": 2, "120 to 140": 2, "140 to 160": 3, "160 to 180": 2, "over 180": 4}, "percent_of_heat_by_branch": {"1": 20, "2": 28, "3": 24, "4": 4, "5": 5, "6": 1, "7 to 84": 18}, "modes_that_carry_the_most_heat": [{"branch": 2, "at": "q = (1/7, 1/9, −2/7)", "equivalent_wavevectors": 4, "frequency_cm-1": 26, "speed_km_per_s": 3.0, "lifetime_ps": 14, "percent_of_heat": 4.8}, {"branch": 3, "at": "q = (0, 1/9, 0)", "equivalent_wavevectors": 2, "frequency_cm-1": 24, "speed_km_per_s": 4.4, "lifetime_ps": 15, "percent_of_heat": 4.5}, {"branch": 3, "at": "q = (1/7, 0, 1/21)", "equivalent_wavevectors": 2, "frequency_cm-1": 39, "speed_km_per_s": 4.4, "lifetime_ps": 6.9, "percent_of_heat": 3.5}, {"branch": 3, "at": "q = (1/7, 0, −2/7)", "equivalent_wavevectors": 2, "frequency_cm-1": 34, "speed_km_per_s": 4.2, "lifetime_ps": 6.8, "percent_of_heat": 2.9}, {"branch": 3, "at": "q = (1/7, 1/9, 1/21)", "equivalent_wavevectors": 4, "frequency_cm-1": 46, "speed_km_per_s": 4.1, "lifetime_ps": 4.1, "percent_of_heat": 2.8}, {"branch": 2, "at": "q = (0, 1/9, 1/3)", "equivalent_wavevectors": 4, "frequency_cm-1": 27, "speed_km_per_s": 2.6, "lifetime_ps": 9.1, "percent_of_heat": 2.6}, {"branch": 2, "at": "q = (0, 1/9, 0)", "equivalent_wavevectors": 2, "frequency_cm-1": 14, "speed_km_per_s": 2.6, "lifetime_ps": 23, "percent_of_heat": 2.5}, {"branch": 3, "at": "q = (1/7, 1/9, −2/7)", "equivalent_wavevectors": 4, "frequency_cm-1": 37, "speed_km_per_s": 3.7, "lifetime_ps": 4.2, "percent_of_heat": 2.2}], "heat_capacity_weighted_anharmonic_linewidth_percent_of_frequency": 4.7, "cubic_forces_at_classical_thermal_displacements_percent_of_harmonic": 23, "four_phonon_percent_of_heat_carrying_phonons_scattering": 19, "tunnelling_percent_of_conductivity": 34}, "structure": {"cell": {"a": 7.116, "b": 6.855, "c": 14.441, "beta": 119.91}, "sites": [["Na", "4e", 0.0563, 0.018, 0.2829], ["Na", "4e", 0.2732, 0.5127, 0.614], ["Na", "4e", 0.3061, 0.0129, 0.596], ["Fe", "4e", 0.3445, 0.6315, 0.4227], ["S", "4e", 0.0544, 0.7486, 0.4263], ["S", "4e", 0.3455, 0.7296, 0.2748], ["S", "4e", 0.3438, 0.2015, 0.9271]], "relaxed_in": "r²SCAN", "starting_structure": "a calculated one from the Materials Project"}, "ground_state": {"method": "r²SCAN", "program": "dft", "energy_above_hull_meV_per_atom": 0, "magnetic_order": "antiferromagnetic"}, "notes_on_the_results": {"notes": ["The direction of the lowest principal value lies 21° from c.", "The conductivity would be 17% higher without four-phonon scattering, and unchanged in the relaxation-time approximation.", "Our own correction for the longest sound waves, which phono3py's mesh samples poorly, gives 11% of the conductivity.", "The grains' walls are taken to scatter every phonon. The conductivity in grains includes 0.30 W/(m K) of tunnelling, which was calculated again with the walls' scattering added to the modes' widths. The values by axis within one grain include tunnelling.", "Tunnelling isn't calculated again for the mean values without four-phonon scattering and with one isotope of each element, but is held at 0.30 W/(m K).", "By the fitted force constants, the lowest optical mode at Γ is 56 cm⁻¹, moving the atoms mostly along a, with 60% of its kinetic energy on S (40% on S3 and 15% on S1), 29% on Fe and 11% on Na; and the lowest mode of the waves that double the cell, at q = (0, 0, 1/2), is 33 cm⁻¹, with 41% of its kinetic energy on S (15% on S2 and 14% on S1), 36% on Na (13% on Na1 and 12% on Na2) and 23% on Fe. Under 40 cm⁻¹ the fit can be off by tens of cm⁻¹, and can hide a weak instability. A mode can be low because its atoms are heavy, so these shares needn't show which atom is held most loosely.", "At 300 K its phonons are strongly damped. Heat then also shifts their frequencies, which is left out, and can change the value by a third or more.", "A separate calculation of its harmonic spectrum, by frozen waves, found no imaginary mode at its own wavevectors.", "The remaining notes are on the crystal's structure and ground state.", "Without a U, the gap in r²SCAN of a compound with moments on an open d shell can be several times too narrow."]}, "run_times": {"this_property": ["Drawing of randomly displaced supercells: 3 s on 4 vCPUs (AMD EPYC).", "r²SCAN single point, 74 runs (spin-polarised): from 28 s (84 atoms, 6 k-points) to 2.0 min (140 atoms, 4 k-points) on 16 vCPUs, summing to 67 min.", "PBEsol+U single point (28 atoms, 18 k-points, spin-polarised): 34 s on 4 vCPUs (AMD EPYC).", "PBEsol+U single point (28 atoms, 64 k-points, spin-polarised): 28 s on 16 vCPUs (AMD EPYC).", "PBEsol+U relaxation (28 atoms, 18 k-points, spin-polarised, 4 steps): 20 s on 16 vCPUs (AMD EPYC).", "PBEsol+U single point with band energies, 3 runs (28 atoms, 64 k-points, spin-polarised): from 48 s (bands at 27 k-points) to 71 s (bands at 66 k-points) on 16 vCPUs (AMD EPYC), summing to 3.0 min.", "PBEsol+U DFPT permittivity and Born charges with their ground state (28 atoms, 36 k-points, further k-points of its own for the field's response, spin-polarised): 2.3 min on 16 vCPUs (AMD EPYC).", "phono3py and FourPhonon, phonon Boltzmann transport with three-phonon scattering and randomly sampled four-phonon processes, after a fit of force constants to given forces (28 atoms, 189 three-phonon q-points): 6.8 min on 16 vCPUs (AMD EPYC).", "Together these used 21 vCPU-hours."]}}